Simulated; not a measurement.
{"formula": "Ca4P2Se", "space_group": "Fd-3m", "property": "Seebeck coefficient against doping and temperature", "of": {"carriers": "holes"}, "method": {"name": "Boltzmann equation at a constant relaxation time, on r²SCAN's bands with spin–orbit coupling and without rVV10", "program": "The DFT code and BoltzTraP2 26.3.1", "known_error": "In our only tests with gaps over 1 eV in r²SCAN, on three oxides and TiCoSb, whose gaps reach 2.2 eV, it fell short of all 14 measured coefficients, typically by a third."}, "notes": ["BoltzTraP2 interpolated the bands from 84 k-points that symmetry leaves distinct, and misses further points near the edges by about 3 meV.", "Each mass is that of one parabolic band with as many holes and the same conductivity or Seebeck coefficient.", "While one sign of carrier conducts, the coefficient depends on how the relaxation time changes with energy, and not on its length. The second set of values has scattering in proportion to the density of states, which in doped crystals missed measurements by more, nearly always falling short, and sometimes had the wrong sign.", "Doping only moves the Fermi level in the static crystal's bands, which is crude at 10²¹ per cm³. Phonon drag and polarons are left out, and whether the crystal can be so doped or so heated isn't calculated.", "The remaining notes are on the crystal's structure and ground state.", "The gap in r²SCAN+rVV10 is typically 20 to 30% too narrow, by our tests."], "caution": "Some of these results are doubtful; see the notes after them.", "structure": {"origin_choice": 2, "cell": {"a": 12.003}, "sites": [["Ca", "32e", 0.2355, 0.2355, 0.2355], ["P", "16c", 0, 0, 0], ["Se", "8b", 0.375, 0.375, 0.375]], "relaxed_in": "r²SCAN+rVV10", "starting_structure": "a calculated one from the Alexandria database"}, "values": {"net_doping_per_cm3": [1e+18, 1e+19, 1e+20, 1e+21], "seebeck_coefficient_microvolt_per_K": {"300 K": [826, 628, 429, 228], "600 K": [855, 657, 458, 257], "900 K": [870, 674, 475, 275]}, "seebeck_coefficient_with_scattering_by_density_of_states_microvolt_per_K": {"300 K": [851, 653, 455, 261], "600 K": [894, 696, 497, 297], "900 K": [813, 713, 516, 315]}, "conductivity_over_relaxation_time_1e18_per_ohm_m_s": {"300 K": [0.01, 0.1, 1.0, 10], "600 K": [0.0088, 0.088, 0.88, 8.6], "900 K": [0.0079, 0.079, 0.78, 7.7]}, "undoped_seebeck_coefficient_microvolt_per_K": {"900 K": -598}, "undoped_seebeck_coefficient_with_scattering_by_density_of_states_microvolt_per_K": {"900 K": -858}, "undoped_conductivity_over_relaxation_time_1e18_per_ohm_m_s": {"900 K": 0.00069}, "undoped_carriers_of_each_sign_per_cm3": {"900 K": 1.3e+16}, "fermi_level_below_the_valence_band_top_eV": {"300 K": [-0.2, -0.14, -0.08, -0.01], "600 K": [-0.43, -0.31, -0.19, -0.06], "900 K": [-0.67, -0.49, -0.31, -0.13]}, "conductivity_mass_in_electron_masses": {"300 K": [2.7, 2.7, 2.7, 2.8], "600 K": [3.2, 3.2, 3.2, 3.3], "900 K": [3.6, 3.6, 3.6, 3.7]}, "seebeck_mass_in_electron_masses": {"300 K": [13, 13, 13, 12], "600 K": [8.2, 8.2, 8.2, 7.8], "900 K": [6.3, 6.3, 6.2, 6.0]}, "highest_power_factor_over_relaxation_time_1e10_W_per_m_K2_s": {"300 K": 53, "600 K": 57, "900 K": 58}, "doping_at_that_power_factor_per_cm3": {"300 K": 1e+21, "600 K": 1e+21, "900 K": 1e+21}, "seebeck_coefficient_at_that_power_factor_microvolt_per_K": {"300 K": 228, "600 K": 257, "900 K": 275}, "gap_of_these_bands_eV": 1.65}, "ground_state": {"method": "r²SCAN+rVV10", "program": "dft", "energy_above_hull_meV_per_atom": 96, "magnetic_order": "none"}, "notes_on_the_results": {"notes": ["The bands have a gap of 1.65 eV, against a gap of 1.65 eV without spin–orbit coupling.", "Within 0.3 eV of their top, the valence bands have maxima at Γ (one valley, shared by 2 bands) and at Γ (one valley, shared by 4 bands, 0.03 eV lower).", "At 900 K and light doping, the undoped crystal's own electrons and holes shrink the second set's values, which then hang on the gap.", "The undoped values hang on the gap, and the coefficient above all on the assumption that electrons and holes have the same relaxation time. At 900 K they hold only for a perfect crystal, since a real one's defects can outnumber so few carriers. At 900 K the coefficient can be tens of μV/K off, since the sums count no state over 18 kT from the Fermi level. At 300 and 600 K the gap is too wide for the sums to give them.", "The highest power factor is sought among the dopings of 10¹⁷ to 10²¹ per cm³ that give the coefficient the carriers' own sign, and leave the Fermi level within 0.5 eV of the gap. At 300, 600 and 900 K it is still rising at one of those limits."]}, "run_times": {"this_property": ["r²SCAN single point, 2 runs (14 atoms): 8 s (3×3×3 k-mesh) and 13 s (5×5×5 k-mesh) on 4 vCPUs (AMD EPYC).", "r²SCAN single point with band energies, 2 runs (14 atoms, 3×3×3 k-mesh): 12 s (bands at 12 k-points) and 17 s (bands at 22 k-points) on 4 vCPUs (AMD EPYC).", "r²SCAN+SOC single point with band energies, 3 runs (14 atoms, 3×3×3 k-mesh): from 12 s (bands at 10 k-points) to 30 s (bands at 59 k-points) on 16 vCPUs (Intel Xeon), summing to 70 s.", "BoltzTraP2, band interpolation and Boltzmann transport (14 atoms, 14 bands, 84 irreducible k-points): 3 s on 4 vCPUs (AMD EPYC).", "BoltzTraP2, band interpolation and search for valleys (14 atoms, 14 bands, 84 irreducible k-points): 2 s on 4 vCPUs (AMD EPYC).", "Together these used 22 vCPU-minutes."]}}